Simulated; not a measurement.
{"formula": "GeSi7O16", "space_group": "P3_121", "property": "infrared spectrum", "method": {"name": "r²SCAN, from the harmonic vibrations at Γ and the Born charges", "program": "dft", "known_error": "In our tests of r²SCAN on 200 measured infrared and Raman lines of 41 crystals, half of the frequencies were within 1.6% and nine in ten within 7%, soft ones worst, but no intensity was compared with a measurement."}, "notes": ["By symmetry, the optical modes are 34A1, seen in Raman spectra alone; 37A2, seen in infrared spectra alone; and 71E, seen in both Raman and infrared spectra.", "Only a few kinds of bond are examined in naming a mode's motion, so it may also stretch others.", "The lines are at their harmonic, transverse frequencies. Stability away from Γ wasn't calculated. Intensities are areas, averaged over directions and for a mole of the formula as it's written. A relative one has the largest as 100, and is null where symmetry forbids the line. Brackets give the direction of the field that is absorbed. Only the main shares of the kinetic energy are given.", "The remaining notes are on the crystal's structure and ground state.", "The gap in r²SCAN is typically 20 to 30% too narrow, by our tests."], "caution": "Some of these results are doubtful; see the notes after them.", "structure": {"cell": {"a": 9.863, "c": 10.869}, "sites": [["Ge", "3a", 0.2342, 0, "1/3"], ["Si", "3a", 0.7353, 0, "1/3"], ["Si", "3b", 0.236, 0, "5/6"], ["Si", "3b", 0.7286, 0, "5/6"], ["Si", "6c", 0.2319, 0.5015, 0.3364], ["Si", "6c", 0.2345, 0.501, 0.8372], ["O", "6c", 0.0569, 0.8515, 0.28], ["O", "6c", 0.0657, 0.3689, 0.7857], ["O", "6c", 0.0721, 0.3667, 0.2747], ["O", "6c", 0.0735, 0.8663, 0.7739], ["O", "6c", 0.1336, 0.7057, 0.6092], ["O", "6c", 0.1417, 0.7081, 0.1136], ["O", "6c", 0.2057, 0.6379, 0.3937], ["O", "6c", 0.2106, 0.6373, 0.8961]], "relaxed_in": "r²SCAN", "starting_structure": "an ordered model of a disordered alloy, made by putting other elements into a structure from the Materials Project or the Crystallography Open Database and relaxing it with the learned potential PET-OMat"}, "values": {"infrared_active_lines": 108, "strongest_line_cm-1": 1066, "its_intensity_km_per_mol": 2987, "total_intensity_km_per_mol": 19197, "highest_polar_longitudinal_frequency_cm-1": 1223, "lines": [{"frequency_cm-1": 53, "symmetry": "A2 (∥ c)", "relative_intensity": 0, "raman_active": false, "kinetic_energy": "O 64%, Si 26%"}, {"frequency_cm-1": 61, "symmetry": "E (⊥ c)", "relative_intensity": 0, "raman_active": true, "kinetic_energy": "O 57%, Ge 23%, Si 19%"}, {"frequency_cm-1": 62, "symmetry": "A2 (∥ c)", "relative_intensity": 0, "raman_active": false, "kinetic_energy": "O 66%, Si 28%"}, {"frequency_cm-1": 70, "symmetry": "E (⊥ c)", "relative_intensity": 0, "raman_active": true, "kinetic_energy": "O 72%, Si 26%"}, {"frequency_cm-1": 73, "symmetry": "E (⊥ c)", "relative_intensity": 0, "raman_active": true, "kinetic_energy": "O 70%, Si 25%"}, {"frequency_cm-1": 73, "symmetry": "A1", "relative_intensity": null, "raman_active": true, "kinetic_energy": "O 71%"}, {"frequency_cm-1": 74, "symmetry": "A2 (∥ c)", "relative_intensity": 0, "raman_active": false, "kinetic_energy": "O 60%, Si 30%"}, {"frequency_cm-1": 116, "symmetry": "E (⊥ c)", "relative_intensity": 0, "raman_active": true, "kinetic_energy": "O 60%, Si 25%, Ge 16%"}, {"frequency_cm-1": 116, "symmetry": "A2 (∥ c)", "relative_intensity": 0, "raman_active": false, "kinetic_energy": "O 63%, Si 23%"}, {"frequency_cm-1": 122, "symmetry": "E (⊥ c)", "relative_intensity": 0, "raman_active": true, "kinetic_energy": "O 74%, Si 21%"}, {"frequency_cm-1": 123, "symmetry": "A2 (∥ c)", "relative_intensity": 0, "raman_active": false, "kinetic_energy": "O 79%"}, {"frequency_cm-1": 126, "symmetry": "E (⊥ c)", "relative_intensity": 0, "raman_active": true, "kinetic_energy": "O 78%, Si 17%"}, {"frequency_cm-1": 131, "symmetry": "E (⊥ c)", "relative_intensity": 0, "raman_active": true, "kinetic_energy": "O 87%"}, {"frequency_cm-1": 134, "symmetry": "E (⊥ c)", "relative_intensity": 0, "raman_active": true, "kinetic_energy": "O 65%, Si 21%"}, {"frequency_cm-1": 137, "symmetry": "A1", "relative_intensity": null, "raman_active": true, "kinetic_energy": "O 62%, Si 34%"}, {"frequency_cm-1": 144, "symmetry": "A2 (∥ c)", "relative_intensity": 0, "raman_active": false, "kinetic_energy": "O 83%, Si 17%"}, {"frequency_cm-1": 148, "symmetry": "E (⊥ c)", "relative_intensity": 0, "raman_active": true, "kinetic_energy": "O 82%, Si 16%"}, {"frequency_cm-1": 153, "symmetry": "A1", "relative_intensity": null, "raman_active": true, "kinetic_energy": "O 58%, Ge 33%"}, {"frequency_cm-1": 164, "symmetry": "A2 (∥ c)", "relative_intensity": 0, "raman_active": false, "kinetic_energy": "O 80%"}, {"frequency_cm-1": 168, "symmetry": "E (⊥ c)", "relative_intensity": 0, "raman_active": true, "kinetic_energy": "O 60%, Si 24%, Ge 17%"}, {"frequency_cm-1": 172, "symmetry": "E (⊥ c)", "relative_intensity": 0, "raman_active": true, "kinetic_energy": "O 69%, Si 27%"}, {"frequency_cm-1": 174, "symmetry": "A1", "relative_intensity": null, "raman_active": true, "kinetic_energy": "O 61%, Si 39%"}, {"frequency_cm-1": 180, "symmetry": "E (⊥ c)", "relative_intensity": 0, "raman_active": true, "kinetic_energy": "O 67%, Si 29%"}, {"frequency_cm-1": 186, "symmetry": "E (⊥ c)", "relative_intensity": 0, "raman_active": true, "kinetic_energy": "O 77%, Si 18%"}, {"frequency_cm-1": 187, "symmetry": "A2 (∥ c)", "relative_intensity": 0, "raman_active": false, "kinetic_energy": "O 88%"}, {"frequency_cm-1": 203, "symmetry": "A1", "relative_intensity": null, "raman_active": true, "kinetic_energy": "O 77%, Si 22%"}, {"frequency_cm-1": 211, "symmetry": "A1", "relative_intensity": null, "raman_active": true, "kinetic_energy": "O 71%, Si 22%"}, {"frequency_cm-1": 216, "symmetry": "E (⊥ c)", "relative_intensity": 0, "raman_active": true, "kinetic_energy": "O 56%, Ge 29%, Si 16%"}, {"frequency_cm-1": 220, "symmetry": "A1", "relative_intensity": null, "raman_active": true, "kinetic_energy": "O 76%, Si 19%"}, {"frequency_cm-1": 228, "symmetry": "E (⊥ c)", "relative_intensity": 0, "raman_active": true, "kinetic_energy": "O 77%, Si 19%"}, {"frequency_cm-1": 244, "symmetry": "E (⊥ c)", "relative_intensity": 0, "raman_active": true, "kinetic_energy": "O 64%, Si 32%"}, {"frequency_cm-1": 246, "symmetry": "A2 (∥ c)", "relative_intensity": 0, "raman_active": false, "kinetic_energy": "O 46%, Si 28%, Ge 26%"}, {"frequency_cm-1": 247, "symmetry": "A1", "relative_intensity": null, "raman_active": true, "kinetic_energy": "O 80%, Si 18%"}, {"frequency_cm-1": 249, "symmetry": "E (⊥ c)", "relative_intensity": 2, "raman_active": true, "kinetic_energy": "O 83%"}, {"frequency_cm-1": 264, "symmetry": "A1", "relative_intensity": null, "raman_active": true, "kinetic_energy": "O 83%, Si 15%"}, {"frequency_cm-1": 265, "symmetry": "E (⊥ c)", "relative_intensity": 0, "raman_active": true, "kinetic_energy": "O 69%, Si 19%"}, {"frequency_cm-1": 267, "symmetry": "E (⊥ c)", "relative_intensity": 0, "raman_active": true, "kinetic_energy": "O 78%, Si 18%"}, {"frequency_cm-1": 267, "symmetry": "A2 (∥ c)", "relative_intensity": 3, "raman_active": false, "kinetic_energy": "O 64%, Ge 22%"}, {"frequency_cm-1": 279, "symmetry": "A2 (∥ c)", "relative_intensity": 0, "raman_active": false, "kinetic_energy": "O 59%, Si 31%"}, {"frequency_cm-1": 288, "symmetry": "E (⊥ c)", "relative_intensity": 0, "raman_active": true, "kinetic_energy": "O 81%, Si 19%"}, {"frequency_cm-1": 294, "symmetry": "E (⊥ c)", "relative_intensity": 0, "raman_active": true, "kinetic_energy": "O 64%, Ge 20%, Si 16%"}, {"frequency_cm-1": 300, "symmetry": "E (⊥ c)", "relative_intensity": 0, "raman_active": true, "kinetic_energy": "O 77%, Si 22%"}, {"frequency_cm-1": 305, "symmetry": "A1", "relative_intensity": null, "raman_active": true, "kinetic_energy": "O 89%"}, {"frequency_cm-1": 307, "symmetry": "A2 (∥ c)", "relative_intensity": 2, "raman_active": false, "kinetic_energy": "O 71%, Si 26%"}, {"frequency_cm-1": 308, "symmetry": "E (⊥ c)", "relative_intensity": 0, "raman_active": true, "kinetic_energy": "O 76%, Si 21%"}, {"frequency_cm-1": 320, "symmetry": "A1", "relative_intensity": null, "raman_active": true, "kinetic_energy": "O 85%"}, {"frequency_cm-1": 321, "symmetry": "E (⊥ c)", "relative_intensity": 0, "raman_active": true, "kinetic_energy": "O 88%"}, {"frequency_cm-1": 337, "symmetry": "E (⊥ c)", "relative_intensity": 0, "raman_active": true, "kinetic_energy": "O 83%"}, {"frequency_cm-1": 338, "symmetry": "A1", "relative_intensity": null, "raman_active": true, "kinetic_energy": "O 58%, Si 38%"}, {"frequency_cm-1": 342, "symmetry": "A1", "relative_intensity": null, "raman_active": true, "kinetic_energy": "O 93%"}, {"frequency_cm-1": 345, "symmetry": "E (⊥ c)", "relative_intensity": 1, "raman_active": true, "kinetic_energy": "O 73%, Si 25%"}, {"frequency_cm-1": 354, "symmetry": "A2 (∥ c)", "relative_intensity": 8, "raman_active": false, "kinetic_energy": "O 76%, Si 21%"}, {"frequency_cm-1": 354, "symmetry": "A1", "relative_intensity": null, "raman_active": true, "kinetic_energy": "O 79%, Si 21%"}, {"frequency_cm-1": 358, "symmetry": "E (⊥ c)", "relative_intensity": 3, "raman_active": true, "kinetic_energy": "O 60%, Si 37%"}, {"frequency_cm-1": 359, "symmetry": "A2 (∥ c)", "relative_intensity": 2, "raman_active": false, "kinetic_energy": "O 68%, Si 32%"}, {"frequency_cm-1": 363, "symmetry": "E (⊥ c)", "relative_intensity": 9, "raman_active": true, "kinetic_energy": "O 73%, Si 25%"}, {"frequency_cm-1": 370, "symmetry": "A2 (∥ c)", "relative_intensity": 2, "raman_active": false, "kinetic_energy": "O 68%, Si 29%"}, {"frequency_cm-1": 391, "symmetry": "E (⊥ c)", "relative_intensity": 2, "raman_active": true, "kinetic_energy": "O 82%, Si 16%"}, {"frequency_cm-1": 397, "symmetry": "A1", "relative_intensity": null, "raman_active": true, "kinetic_energy": "O 89%"}, {"frequency_cm-1": 401, "symmetry": "E (⊥ c)", "relative_intensity": 4, "raman_active": true, "kinetic_energy": "O 81%, Si 18%"}, {"frequency_cm-1": 403, "symmetry": "A2 (∥ c)", "relative_intensity": 0, "raman_active": false, "kinetic_energy": "O 74%, Si 25%"}, {"frequency_cm-1": 405, "symmetry": "A2 (∥ c)", "relative_intensity": 0, "raman_active": false, "kinetic_energy": "O 81%, Si 16%"}, {"frequency_cm-1": 414, "symmetry": "E (⊥ c)", "relative_intensity": 0, "raman_active": true, "kinetic_energy": "O 81%, Si 18%"}, {"frequency_cm-1": 415, "symmetry": "A1", "relative_intensity": null, "raman_active": true, "kinetic_energy": "O 92%"}, {"frequency_cm-1": 415, "symmetry": "E (⊥ c)", "relative_intensity": 2, "raman_active": true, "kinetic_energy": "O 84%"}, {"frequency_cm-1": 422, "symmetry": "A2 (∥ c)", "relative_intensity": 0, "raman_active": false, "kinetic_energy": "O 71%, Si 29%"}, {"frequency_cm-1": 423, "symmetry": "E (⊥ c)", "relative_intensity": 2, "raman_active": true, "kinetic_energy": "O 75%, Si 23%"}, {"frequency_cm-1": 428, "symmetry": "A2 (∥ c)", "relative_intensity": 0, "raman_active": false, "kinetic_energy": "O 85%"}, {"frequency_cm-1": 430, "symmetry": "E (⊥ c)", "relative_intensity": 0, "raman_active": true, "kinetic_energy": "O 82%, Si 18%"}, {"frequency_cm-1": 435, "symmetry": "E (⊥ c)", "relative_intensity": 7, "raman_active": true, "kinetic_energy": "O 83%, Si 15%"}, {"frequency_cm-1": 436, "symmetry": "A1", "relative_intensity": null, "raman_active": true, "kinetic_energy": "O 67%, Si 33%"}, {"frequency_cm-1": 442, "symmetry": "E (⊥ c)", "relative_intensity": 35, "raman_active": true, "kinetic_energy": "O 76%, Si 23%"}, {"frequency_cm-1": 446, "symmetry": "A2 (∥ c)", "relative_intensity": 0, "raman_active": false, "kinetic_energy": "O 85%"}, {"frequency_cm-1": 449, "symmetry": "E (⊥ c)", "relative_intensity": 7, "raman_active": true, "kinetic_energy": "O 79%, Si 20%"}, {"frequency_cm-1": 451, "symmetry": "E (⊥ c)", "relative_intensity": 0, "raman_active": true, "kinetic_energy": "O 81%, Si 19%"}, {"frequency_cm-1": 458, "symmetry": "A1", "relative_intensity": null, "raman_active": true, "kinetic_energy": "O 95%"}, {"frequency_cm-1": 463, "symmetry": "E (⊥ c)", "relative_intensity": 3, "raman_active": true, "kinetic_energy": "O 78%, Si 19%"}, {"frequency_cm-1": 474, "symmetry": "A1", "relative_intensity": null, "raman_active": true, "kinetic_energy": "O 74%, Si 26%"}, {"frequency_cm-1": 484, "symmetry": "A2 (∥ c)", "relative_intensity": 23, "raman_active": false, "kinetic_energy": "O 75%, Si 22%"}, {"frequency_cm-1": 494, "symmetry": "E (⊥ c)", "relative_intensity": 0, "raman_active": true, "kinetic_energy": "O 68%, Si 28%"}, {"frequency_cm-1": 500, "symmetry": "A2 (∥ c)", "relative_intensity": 5, "raman_active": false, "kinetic_energy": "O 68%, Si 31%"}, {"frequency_cm-1": 514, "symmetry": "E (⊥ c)", "relative_intensity": 1, "raman_active": true, "kinetic_energy": "O 66%, Si 31%"}, {"frequency_cm-1": 517, "symmetry": "A1", "relative_intensity": null, "raman_active": true, "kinetic_energy": "O 64%, Si 33%"}, {"frequency_cm-1": 555, "symmetry": "E (⊥ c)", "relative_intensity": 0, "raman_active": true, "kinetic_energy": "O 55%, Si 41%"}, {"frequency_cm-1": 570, "symmetry": "A1", "relative_intensity": null, "raman_active": true, "kinetic_energy": "O 55%, Si 35%"}, {"frequency_cm-1": 587, "symmetry": "E (⊥ c)", "relative_intensity": 2, "raman_active": true, "kinetic_energy": "O 55%, Si 36%"}, {"frequency_cm-1": 617, "symmetry": "E (⊥ c)", "relative_intensity": 0, "raman_active": true, "kinetic_energy": "Si 48%, O 47%"}, {"frequency_cm-1": 636, "symmetry": "A1", "relative_intensity": null, "raman_active": true, "kinetic_energy": "Si 50%, O 49%"}, {"frequency_cm-1": 646, "symmetry": "E (⊥ c)", "relative_intensity": 2, "raman_active": true, "kinetic_energy": "Si 49%, O 42%"}, {"frequency_cm-1": 654, "symmetry": "A2 (∥ c)", "relative_intensity": 0, "raman_active": false, "kinetic_energy": "Si 45%, O 40%, Ge 16%"}, {"frequency_cm-1": 674, "symmetry": "E (⊥ c)", "relative_intensity": 5, "raman_active": true, "kinetic_energy": "O 44%, Si 43%"}, {"frequency_cm-1": 674, "symmetry": "A2 (∥ c)", "relative_intensity": 8, "raman_active": false, "kinetic_energy": "Si 43%, O 39%, Ge 18%"}, {"frequency_cm-1": 692, "symmetry": "E (⊥ c)", "relative_intensity": 0, "raman_active": true, "kinetic_energy": "Si 58%, O 38%"}, {"frequency_cm-1": 693, "symmetry": "A1", "relative_intensity": null, "raman_active": true, "kinetic_energy": "Si 55%, O 41%"}, {"frequency_cm-1": 718, "symmetry": "E (⊥ c)", "relative_intensity": 0, "raman_active": true, "kinetic_energy": "Si 62%, O 34%"}, {"frequency_cm-1": 732, "symmetry": "A1", "relative_intensity": null, "raman_active": true, "kinetic_energy": "Si 59%, O 36%"}, {"frequency_cm-1": 738, "symmetry": "A2 (∥ c)", "relative_intensity": 3, "raman_active": false, "kinetic_energy": "Si 72%, O 26%"}, {"frequency_cm-1": 743, "symmetry": "E (⊥ c)", "relative_intensity": 0, "raman_active": true, "kinetic_energy": "Si 64%, O 32%"}, {"frequency_cm-1": 775, "symmetry": "E (⊥ c)", "relative_intensity": 12, "raman_active": true, "kinetic_energy": "Si 69%, O 30%", "motion": "stretches Si–O"}, {"frequency_cm-1": 781, "symmetry": "A2 (∥ c)", "relative_intensity": 7, "raman_active": false, "kinetic_energy": "Si 89%", "motion": "stretches Si–O"}, {"frequency_cm-1": 788, "symmetry": "A2 (∥ c)", "relative_intensity": 0, "raman_active": false, "kinetic_energy": "Si 86%", "motion": "stretches Si–O"}, {"frequency_cm-1": 791, "symmetry": "E (⊥ c)", "relative_intensity": 4, "raman_active": true, "kinetic_energy": "Si 84%, O 16%", "motion": "stretches Si–O"}, {"frequency_cm-1": 795, "symmetry": "A2 (∥ c)", "relative_intensity": 0, "raman_active": false, "kinetic_energy": "Si 83%, O 17%", "motion": "stretches Si–O"}, {"frequency_cm-1": 795, "symmetry": "A1", "relative_intensity": null, "raman_active": true, "kinetic_energy": "Si 77%, O 22%", "motion": "stretches Si–O"}, {"frequency_cm-1": 798, "symmetry": "E (⊥ c)", "relative_intensity": 2, "raman_active": true, "kinetic_energy": "Si 82%, O 18%", "motion": "stretches Si–O"}, {"frequency_cm-1": 800, "symmetry": "E (⊥ c)", "relative_intensity": 3, "raman_active": true, "kinetic_energy": "Si 81%, O 19%", "motion": "stretches Si–O"}, {"frequency_cm-1": 805, "symmetry": "A1", "relative_intensity": null, "raman_active": true, "kinetic_energy": "Si 81%, O 19%", "motion": "stretches Si–O"}, {"frequency_cm-1": 813, "symmetry": "E (⊥ c)", "relative_intensity": 0, "raman_active": true, "kinetic_energy": "Si 82%, O 18%", "motion": "stretches Si–O"}, {"frequency_cm-1": 828, "symmetry": "E (⊥ c)", "relative_intensity": 1, "raman_active": true, "kinetic_energy": "Si 78%, O 21%", "motion": "stretches Si–O"}, {"frequency_cm-1": 838, "symmetry": "A2 (∥ c)", "relative_intensity": 0, "raman_active": false, "kinetic_energy": "Si 78%, O 22%", "motion": "stretches Si–O"}, {"frequency_cm-1": 997, "symmetry": "A2 (∥ c)", "relative_intensity": 5, "raman_active": false, "kinetic_energy": "O 75%, Si 23%", "motion": "stretches Si–O"}, {"frequency_cm-1": 1007, "symmetry": "E (⊥ c)", "relative_intensity": 98, "raman_active": true, "kinetic_energy": "O 76%, Si 21%", "motion": "stretches Si–O"}, {"frequency_cm-1": 1009, "symmetry": "E (⊥ c)", "relative_intensity": 0, "raman_active": true, "kinetic_energy": "O 76%, Si 22%", "motion": "stretches Si–O"}, {"frequency_cm-1": 1011, "symmetry": "A2 (∥ c)", "relative_intensity": 30, "raman_active": false, "kinetic_energy": "O 76%, Si 22%", "motion": "stretches Si–O"}, {"frequency_cm-1": 1017, "symmetry": "A1", "relative_intensity": null, "raman_active": true, "kinetic_energy": "O 79%, Si 19%", "motion": "stretches Si–O"}, {"frequency_cm-1": 1020, "symmetry": "E (⊥ c)", "relative_intensity": 0, "raman_active": true, "kinetic_energy": "O 79%, Si 18%", "motion": "stretches Si–O"}, {"frequency_cm-1": 1057, "symmetry": "A2 (∥ c)", "relative_intensity": 0, "raman_active": false, "kinetic_energy": "O 75%, Si 25%", "motion": "stretches Si–O"}, {"frequency_cm-1": 1059, "symmetry": "E (⊥ c)", "relative_intensity": 13, "raman_active": true, "kinetic_energy": "O 75%, Si 24%", "motion": "stretches Si–O"}, {"frequency_cm-1": 1060, "symmetry": "E (⊥ c)", "relative_intensity": 96, "raman_active": true, "kinetic_energy": "O 76%, Si 24%", "motion": "stretches Si–O"}, {"frequency_cm-1": 1061, "symmetry": "A2 (∥ c)", "relative_intensity": 1, "raman_active": false, "kinetic_energy": "O 76%, Si 24%", "motion": "stretches Si–O"}, {"frequency_cm-1": 1066, "symmetry": "A2 (∥ c)", "relative_intensity": 100, "raman_active": false, "kinetic_energy": "O 75%, Si 25%", "motion": "stretches Si–O"}, {"frequency_cm-1": 1067, "symmetry": "E (⊥ c)", "relative_intensity": 26, "raman_active": true, "kinetic_energy": "O 76%, Si 24%", "motion": "stretches Si–O"}, {"frequency_cm-1": 1069, "symmetry": "A1", "relative_intensity": null, "raman_active": true, "kinetic_energy": "O 77%, Si 23%", "motion": "stretches Si–O"}, {"frequency_cm-1": 1076, "symmetry": "E (⊥ c)", "relative_intensity": 56, "raman_active": true, "kinetic_energy": "O 76%, Si 24%", "motion": "stretches Si–O"}, {"frequency_cm-1": 1078, "symmetry": "A1", "relative_intensity": null, "raman_active": true, "kinetic_energy": "O 84%, Si 16%", "motion": "stretches Si–O"}, {"frequency_cm-1": 1079, "symmetry": "E (⊥ c)", "relative_intensity": 0, "raman_active": true, "kinetic_energy": "O 77%, Si 23%", "motion": "stretches Si–O"}, {"frequency_cm-1": 1084, "symmetry": "A2 (∥ c)", "relative_intensity": 12, "raman_active": false, "kinetic_energy": "O 77%, Si 23%", "motion": "stretches Si–O"}, {"frequency_cm-1": 1089, "symmetry": "A1", "relative_intensity": null, "raman_active": true, "kinetic_energy": "O 86%", "motion": "stretches Si–O"}, {"frequency_cm-1": 1113, "symmetry": "E (⊥ c)", "relative_intensity": 0, "raman_active": true, "kinetic_energy": "O 82%, Si 17%", "motion": "stretches Si–O"}, {"frequency_cm-1": 1119, "symmetry": "E (⊥ c)", "relative_intensity": 2, "raman_active": true, "kinetic_energy": "O 81%, Si 19%", "motion": "stretches Si–O"}, {"frequency_cm-1": 1126, "symmetry": "A1", "relative_intensity": null, "raman_active": true, "kinetic_energy": "O 81%, Si 18%", "motion": "stretches Si–O"}, {"frequency_cm-1": 1140, "symmetry": "A1", "relative_intensity": null, "raman_active": true, "kinetic_energy": "O 87%", "motion": "stretches Si–O"}, {"frequency_cm-1": 1148, "symmetry": "E (⊥ c)", "relative_intensity": 1, "raman_active": true, "kinetic_energy": "O 80%, Si 20%", "motion": "stretches Si–O"}, {"frequency_cm-1": 1150, "symmetry": "E (⊥ c)", "relative_intensity": 7, "raman_active": true, "kinetic_energy": "O 82%, Si 18%", "motion": "stretches Si–O"}, {"frequency_cm-1": 1157, "symmetry": "A2 (∥ c)", "relative_intensity": 7, "raman_active": false, "kinetic_energy": "O 79%, Si 20%", "motion": "stretches Si–O"}, {"frequency_cm-1": 1166, "symmetry": "E (⊥ c)", "relative_intensity": 2, "raman_active": true, "kinetic_energy": "O 83%, Si 17%", "motion": "stretches Si–O"}, {"frequency_cm-1": 1171, "symmetry": "A1", "relative_intensity": null, "raman_active": true, "kinetic_energy": "O 81%, Si 19%", "motion": "stretches Si–O"}, {"frequency_cm-1": 1171, "symmetry": "A2 (∥ c)", "relative_intensity": 0, "raman_active": false, "kinetic_energy": "O 79%, Si 21%", "motion": "stretches Si–O"}, {"frequency_cm-1": 1183, "symmetry": "E (⊥ c)", "relative_intensity": 0, "raman_active": true, "kinetic_energy": "O 78%, Si 22%", "motion": "stretches Si–O"}, {"frequency_cm-1": 1188, "symmetry": "A1", "relative_intensity": null, "raman_active": true, "kinetic_energy": "O 77%, Si 23%", "motion": "stretches Si–O"}, {"frequency_cm-1": 1191, "symmetry": "E (⊥ c)", "relative_intensity": 0, "raman_active": true, "kinetic_energy": "O 77%, Si 22%", "motion": "stretches Si–O"}, {"frequency_cm-1": 1201, "symmetry": "E (⊥ c)", "relative_intensity": 0, "raman_active": true, "kinetic_energy": "O 73%, Si 27%", "motion": "stretches Si–O"}]}, "ground_state": {"method": "r²SCAN", "program": "dft", "energy_above_hull_meV_per_atom": 13, "magnetic_order": "none"}, "notes_on_the_results": {"notes": ["The second strongest line, at 1007 cm⁻¹, is 98% as strong as the strongest, so a small error could make them change places.", "The Born charges, as means over directions and each element's atoms, are 3.33 for Ge, 3.39 for Si and −1.69 for O. A line's dipole needn't follow from the mean Born charges, since their principal values run from −2.90 to −1.03 for O."]}, "run_times": {"this_property": ["r²SCAN DFPT Γ-point phonons, permittivity and Born charges with their ground state (72 atoms, 18 k-points, further k-points of its own for the field's response): 7.2 min on 16 vCPUs (AMD EPYC)."]}}